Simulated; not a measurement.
{"property": "capture of carriers at a defect's level", "host": "α-Al₂O₃", "formula": "Al2O3", "space_group": "R-3c", "defect": "a vacancy of Al next to a vacancy of O", "symbol": "v_Al–v_O", "level": "(+2/+1)", "series": ["Capture at the levels of v_Al–v_O in α-Al₂O₃", "Capture at the (+2/+1) level of v_Al in α-Al₂O₃, alone and with a neighbouring defect", "Capture at the (+2/+1) level of v_O in α-Al₂O₃, alone and with a neighbouring defect"], "method": "Every value is calculated by DFT, and not measured, in our plane-wave PAW DFT code. Each is under its method's name: the screened hybrid HSE06; DD-r²SCAN, which is r²SCAN with a share of 1/ε∞ = 0.322 of unscreened exact exchange; the middle-range hybrid HISS; or plain r²SCAN, whose gap is too narrow. The cell has 190 sites, on r²SCAN's lattice, with one mean-value k-point and smooth cutoffs centred on 510 eV (HSE06 and HISS) and 540 eV (DD-r²SCAN and r²SCAN). Each charge's start came from a search of many sites, shapes and spins in r²SCAN and HSE06, on an earlier build, or from further HSE06 relaxations that bettered it. HSE06 relaxed those starts. To find two states that a downhill path joins, one charge's structure is then given the other charge and relaxed. Each method relaxed both states at those spins, and followed each along the line through the minima, with closed shells kept unpolarised. Lower electronic states were searched for at both minima's structures, and not at the other points. The points take a looser SCF tolerance than the default, which moved a test's energy by under 0.2 meV. Where the carrier leaves its orbital on the defect, the difference of the two curves is extended as a straight line. Levels have Kumagai and Oba's correction (Phys. Rev. B 89, 195205), and count from that method's own band edges. The ions beyond the cell are added, as a second vibration that a point charge displaces, to the relaxation energies, Huang–Rhys factors, light, barriers and cross-sections. Cross-sections follow Alkauskas, Yan and Van de Walle (Phys. Rev. B 90, 075202), on each method's anharmonic curves. All take HSE06's electron–phonon coupling with the bands within 26 meV of the edge, uncorrected for the cell's charge, and a point charge's Sommerfeld factor at HSE06's harmonic mean mass. That analysis is by our own code. There is no spin–orbit coupling, dispersion term, vibrational entropy or narrowing of the gap by vibrations.", "lab_check": {"result": "This kind missed most of the marks that were set before it was compared with measurements. Only its levels passed. The figures are HSE06's, mostly for Si, Ge and GaN, and no gate oxide or silicon nitride was checked.", "levels": "Passed in HSE06 and DD-r²SCAN, and missed in the other two. 55 of 57 were found, and missed by 0.13 eV on average (10% of the gap), and by up to 0.67. DD-r²SCAN's missed by 0.13, HISS's by 0.18 and r²SCAN's by 0.28. Differences within a host missed by 0.14 eV, which is 90% of their mean size, though those over 0.2 eV had the right sign in 93% of pairs. The only three in oxides (Ga₂O₃ and ZnO) were all about 0.4 eV too shallow (34 to 71% of their depth). HSE06's gaps of GaN and AlN are 8% too narrow, and the other hybrids' 5 to 16% too wide. Oxides' gaps may be further off.", "relaxation_energies": "Missed. 20 were too large by 0.17 eV on average (53% of the measured mean), as an offset and not a factor, and the other hybrids' were larger still. In GaN about 0.07 eV of that comes from how the measured ones are defined. Changes within a host were good to 28%, and those over 0.1 eV had the right sign in 96% of pairs. Ten phonon energies were 37% too low, largely as they leave out the ions beyond the cell.", "light": "Missed. All 16 energies were too low, by 0.45 eV on average (17%; DD-r²SCAN's missed by 12% and HISS's by 11%) and by up to 1.3 in ZnO, though changes over 0.2 eV within a host all had the right sign. Ten widths in GaN were within 11% on average, but their order was unreliable.", "cross_sections": "Missed badly. 30 of 44 got a value. The 16 that release under three times their relaxation energy were off by a median factor of 10, and by up to 10⁵. The other 14 were off by a median factor of about 6,000, and by up to 10¹⁰ or more, nearly all too low, as were all 7 at attractive centres.", "barriers": "Missed. The cross-sections' own had a value for only 11, which missed by 0.02 eV on average, or as much as their size. Of the 16 classical barriers on the curves, 8 were under 0.1 eV, and the rest were 0.12 to 2.3 eV. So a high barrier or a small cross-section here doesn't show that the real capture is slow."}, "known_error": "A random sample, of 69 levels of 25 defects, was repeated in HSE06 in a cell about twice as large, at one k-point. In gaps over 2 eV the levels moved by 0.3% of the gap on average, the relaxation energies by 1.5% of their mean and the barriers by 5% of theirs. In narrower gaps those were 1.3%, 7% and 27%, the last mostly in a few cases. Cross-sections typically moved under twofold, but at worst by over 10⁵ (in Ge). By the later, fuller set of those repeats, about one in nine distances between the minima, and one in seven Huang–Rhys factors, moved by 10% or more. Searching 26 crossings in all coordinates changed their barriers by about 20% of their mean, and lowered 5 by over 0.1 eV. In a small cell, VASP's HSE06 repeated 172 sums of the two relaxation energies to 0.3% of their mean in the wider gaps, and to 0.5% in the narrower. In one more it ended in another electronic state, and was 55% higher. A barrier that rests on an extended curve is rough. Searching 61 defects again, with three times the random moves, found a lower state at 7 of their 183 stable charges (4%).", "definitions": "Q is the mass-weighted distance along the straight line from the higher charge's minimum (x = 0) to the lower's (x = 1). A charge's relaxation energy is its energy at the other's structure above its own minimum. Its phonon energy is from the cell's curvature along Q about that minimum, and its Huang–Rhys factor counts the phonons in its relaxation. A barrier on the curves is the least classical energy at which the two states meet, with the carrier at its band's edge. Tunnelling or a crossing off the line can make a real activation energy far lower, and a repulsive centre's field adds to it. Marcus's is (released − λ)²/4λ, for the mean relaxation energy λ, where the two are within twofold. A capture is inverted if it releases more than the final charge's relaxation energy. Light's energies are vertical ones, between the level and that band's edge. They're given where they lie in the gap and both charges keep the carrier on the defect, and don't show that it glows. A width is at half height, for a Gaussian. It takes one vibration along the line for all those in the cell, and so is narrower than they would give wherever soft and stiff ones both take part. A cross-section is for direct capture by many phonons alone, into one final structure, and is the coefficient over √(3kT/m), with the density-of-states mass. It leaves out capture through excited or hydrogen-like states, other vibrations, Auger capture and light, so a real one can be far larger. The carrier is taken to be in its band, though many oxides trap holes by themselves. A host's atom between the sites, with an empty site beside it, has sometimes just swung aside by about 1 Å, with its bonds whole. A small v is a vacancy.", "notes_with_values_in_HSE06_unless_they_name_another_method": ["Some of these results are doubtful; see the notes after them."], "band_gap_eV": {"HSE06": 8.11, "DD-r²SCAN": 10.15, "HISS": 9.45, "r²SCAN": 7.15}, "level_above_valence_band_eV": {"HSE06": 0.69, "DD-r²SCAN": 1.78, "HISS": 1.23, "r²SCAN": 0.0}, "distance_between_the_minima_u½Å": {"HSE06": 1.52, "DD-r²SCAN": 1.63, "HISS": 1.63, "r²SCAN": 1.07}, "longest_move_of_an_atom_Å": {"HSE06": 0.16, "DD-r²SCAN": 0.19, "HISS": 0.19, "r²SCAN": 0.11}, "part_of_each_relaxation_energy_from_ions_beyond_the_cell_eV": 0.39, "states": [{"charge": 2, "net_spin_μB": 1, "structure_in_HSE06": "A 4-fold site of O is empty. A 6-fold site of Al is empty. The two empty sites are 1.86 Å apart.", "relaxation_is_a_rough_one_from_an_extended_curve_in": "HSE06 and r²SCAN", "relaxation_energy_eV": {"HSE06": 1.22, "DD-r²SCAN": 1.57, "HISS": 1.56, "r²SCAN": 0.65}, "phonon_energy_meV": {"HSE06": 58, "DD-r²SCAN": 61, "HISS": 62, "r²SCAN": 50}, "Huang_Rhys_factor": {"HSE06": 18.0, "DD-r²SCAN": 23.0, "HISS": 23.0, "r²SCAN": 8.9}}, {"charge": 1, "net_spin_μB": 2, "structure_in_HSE06": "A 4-fold site of O is empty. A 6-fold site of Al is empty. The two empty sites are 1.86 Å apart.", "relaxation_energy_eV": {"DD-r²SCAN": 1.57, "HISS": 1.58, "r²SCAN": 0.71}, "phonon_energy_meV": {"HSE06": 62, "DD-r²SCAN": 66, "HISS": 66, "r²SCAN": 49}, "Huang_Rhys_factor": {"HSE06": 15.0, "DD-r²SCAN": 22.0, "HISS": 22.0, "r²SCAN": 10.0}}], "electron_capture": {"reaction": "v_Al–v_O(+2) + e⁻ → v_Al–v_O(+1)", "centre": "attractive", "energy_released_eV": {"HSE06": 7.42, "DD-r²SCAN": 8.37, "HISS": 8.22, "r²SCAN": 7.15}, "barrier_rests_on_an_extended_curve_in": "HSE06, DD-r²SCAN and HISS", "barrier_on_the_curves_eV": {"HSE06": "over 2.5", "DD-r²SCAN": "over 2.5", "HISS": "over 2.5", "r²SCAN": "over 2.5"}, "Marcus's_barrier_eV": {"HSE06": "over 2.5", "DD-r²SCAN": "over 2.5", "HISS": "over 2.5", "r²SCAN": "over 2.5"}, "emitted_light_eV": {"HSE06": 6.31, "DD-r²SCAN": 6.8, "HISS": 6.64, "r²SCAN": 6.44}, "its_width_at_0_K_eV": {"r²SCAN": 0.56}, "absorbed_light_that_frees_the_carrier_eV": {"DD-r²SCAN": 9.94}, "no_cross_section": "No usable electron–phonon coupling was obtained."}, "hole_capture": {"reaction": "v_Al–v_O(+1) + h⁺ → v_Al–v_O(+2)", "centre": "repulsive", "energy_released_eV": {"HSE06": 0.69, "DD-r²SCAN": 1.78, "HISS": 1.23, "r²SCAN": 0.0}, "barrier_rests_on_an_extended_curve_in": "HSE06 and DD-r²SCAN", "barrier_on_the_curves_eV": {"HSE06": 0.07, "DD-r²SCAN": 0.01, "HISS": 0.02}, "Marcus's_barrier_eV": {"HSE06": 0.05, "DD-r²SCAN": 0.01, "HISS": 0.02, "r²SCAN": 0.17}, "emitted_light_eV": {"DD-r²SCAN": 0.21}, "absorbed_light_that_frees_the_carrier_eV": {"HSE06": 1.8, "DD-r²SCAN": 3.35, "HISS": 2.81, "r²SCAN": 0.71}, "no_cross_section": "No usable electron–phonon coupling was obtained."}, "agreement_between_methods": {"the_level_lies": {"in the gap's lower half": "HSE06, DD-r²SCAN, HISS and r²SCAN"}, "the_lower_barrier_on_the_curves_is": {"the hole's": "HSE06, DD-r²SCAN, HISS and r²SCAN"}, "the_electron's_capture_is": {"inverted": "HSE06, DD-r²SCAN, HISS and r²SCAN"}, "the_hole's_capture_is": {"not inverted": "HSE06, HISS and r²SCAN", "inverted": "DD-r²SCAN"}, "range_of_λ_among_the_hybrids_as_percent_of_its_mean": 28}, "atoms_in_HSE06": {"orbital_that_takes_the_carrier": "By Löwdin's projections at x = 0.5 and one k-point, which can make like atoms differ, it has 67% on O5 (mostly p) and 13% on O9 (mostly p), and 4% on the half of the atoms that is furthest from the defect.", "bonds_and_near_distances_that_change_most_Å_from_+2_to_+1": ["O8–Al5 1.929 → 2.071", "O5–Al4 1.991 → 1.855", "Al5–O5 1.880 → 1.757", "Al4–O7 1.868 → 1.967", "Al6–O5 1.872 → 1.779", "Al6–O11 1.870 → 1.961", "O1–O5 2.993 → 2.904", "O5–O3 2.843 → 2.799", "O2–O4 2.611 → 2.652"], "shortest_distances_between_a_vacancy's_neighbours_Å": ["O–O 2.61 → 2.65 (2.53 in the perfect crystal)", "O–O 2.71 → 2.67 (2.53 in the perfect crystal)", "O–O 2.69 → 2.69 (2.53 in the perfect crystal)", "O–O 2.78 → 2.80 (2.62 in the perfect crystal)", "O–O 2.84 → 2.80 (2.62 in the perfect crystal)", "O–O 2.91 → 2.91 (2.73 in the perfect crystal)"], "columns": "atom | place at x = 0, in Å from the defect's middle | move to x = 1, in Å | moments at x = 0 and 1, in μB | Bader charges likewise", "nearest_atoms": ["O1 | -2.32 -0.58 -0.43 | -0.02 0.01 -0.01 | 0.73 0.73 | -1.04 -1.05", "O2 | -1.21 0.60 1.83 | 0.01 0.05 -0.02 | -0.01 0.01 | -1.68 -1.70", "O3 | 0.35 -2.38 -0.43 | 0.00 0.00 0.00 | 0.72 0.72 | -1.05 -1.06", "O4 | 1.06 -0.69 1.82 | 0.03 0.01 -0.01 | 0.01 0.01 | -1.68 -1.69", "Al1 | -0.60 2.24 -1.40 | 0.00 0.00 0.00 | 0.00 0.00 | 2.57 2.57", "Al2 | 2.04 0.69 -1.84 | 0.00 0.00 0.00 | 0.00 0.00 | 2.57 2.57", "Al3 | 1.99 0.61 1.08 | 0.01 0.01 0.00 | 0.00 0.00 | 2.58 2.57", "O5 | -1.23 -2.10 1.91 | -0.01 0.09 -0.08 | -0.73 0.03 | -1.05 -1.68", "O6 | 2.54 1.87 -0.43 | 0.00 0.00 0.00 | 0.00 0.00 | -1.72 -1.73", "Al4 | -0.42 -0.63 2.98 | -0.04 -0.06 -0.11 | -0.01 0.00 | 2.59 2.60", "Al5 | -0.47 -3.50 0.91 | -0.05 0.13 0.07 | 0.00 0.01 | 2.59 2.59", "Al6 | -2.95 -2.06 2.65 | 0.11 -0.01 -0.04 | -0.01 0.00 | 2.59 2.59", "O7 | 0.28 0.82 3.94 | -0.01 -0.01 -0.02 | 0.00 0.00 | -1.72 -1.72", "O8 | 0.29 -4.67 -0.42 | -0.01 0.01 0.00 | 0.14 0.14 | -1.62 -1.61", "O9 | -2.09 -3.32 3.88 | -0.04 -0.03 0.07 | -0.12 0.00 | -1.63 -1.72", "O10 | -1.92 2.09 3.94 | -0.01 0.00 0.01 | 0.00 0.00 | -1.72 -1.73", "O11 | -4.32 -2.05 3.93 | 0.01 -0.01 -0.01 | 0.00 0.00 | -1.73 -1.72"]}, "curves_in_HSE06": {"columns": "x | Q in u½Å | the cell's energy in eV above its own minimum, of v_Al–v_O(+2) | of v_Al–v_O(+1). Brackets mark a point that the curve leaves out, as one charge's electrons are changing their state there or before it, and a dash one that wasn't obtained.", "points": ["-1.62 | -2.47 | 2.607 | (3.983)", "-1.20 | -1.83 | 1.405 | (2.651)", "-0.79 | -1.21 | 0.605 | (1.726)", "-0.39 | -0.60 | 0.147 | (1.125)", "0.00 | 0.00 | 0.000 | (0.716)", "0.25 | 0.38 | 0.057 | 0.468", "0.50 | 0.76 | 0.222 | 0.235", "0.75 | 1.14 | 0.479 | 0.063", "1.00 | 1.52 | (0.756) | 0.000", "1.38 | 2.09 | (1.069) | 0.157", "1.73 | 2.64 | – | 0.611", "2.10 | 3.19 | – | 1.410", "2.48 | 3.76 | – | 2.612"]}, "host_crystal": {"primitive_cell_Å": ["-4.7596 0.0000 0.0000", "2.3798 -4.1219 0.0000", "-2.3798 1.3740 4.3321"], "supercell_matrix": [[-2, -3, -1], [0, 2, -1], [3, 0, -1]], "nearest_image_Å": 12.7, "means_over_directions_in_r²SCAN": {"optical_permittivity": 3.1, "static_permittivity": 10.1, "mean_longitudinal_optical_phonon_meV": 108}, "masses_of_one_band_and_valley_in_HSE06": {"electron": {"density_of_states": 0.38, "harmonic_mean": 0.38}, "hole": {"density_of_states": 2.1, "harmonic_mean": 0.9}}}, "notes_on_the_results": {"notes_with_values_in_HSE06_unless_they_name_another_method": ["This v_Al–v_O(+2) lies 0.04 eV above the lowest that was found at that charge. The level between the two charges' lowest states is at 0.73 eV from the valence band's edge.", "In the search for starts v_Al–v_O(+2) had another spin within 0.1 eV, so its spin is undecided.", "In r²SCAN the search's lowest v_Al–v_O(+2) had a net spin of 3 μB, but that method's values here are at HSE06's spin.", "v_Al–v_O(+2) has opposed moments, and may be a broken-symmetry stand-in for its true spin state.", "When the lowest v_Al–v_O(+2) was given an electron, it relaxed to a state 3.57 eV above the lowest v_Al–v_O(+1).", "In HSE06, DD-r²SCAN and HISS v_Al–v_O(+1) changes its electronic state on the way to the conduction band, probably as its remaining hole hops to the carrier's atom. Its curve is extended from before that change.", "In DD-r²SCAN and HISS the curves leave out one or more points at or between the minima, from where the energy or slope breaks from their trend, so barriers beyond that are less sure."]}, "run_times": ["HSE06 relaxation and search for lower electronic states in our DFT code, 4 runs (188 atoms): 20 to 43 s each on one H100.", "HSE06 in our DFT code: both charges' relaxations, the points of both curves, and the searches for lower electronic states (188 atoms): 244 s on one H100.", "HSE06 relaxation of the perfect supercell, and band edges in the primitive cell, in our DFT code (190 atoms): 22 s on one H200.", "HSE06 electron–phonon couplings with the band edges in our DFT code (188 atoms): 139 s on one H100.", "DD-r²SCAN in our DFT code: both charges' relaxations, the points of both curves, and the searches for lower electronic states (188 atoms): 337 s on one H100.", "DD-r²SCAN relaxation of the perfect supercell, and band edges in the primitive cell, in our DFT code (190 atoms): 14 s on one H200.", "HISS in our DFT code: both charges' relaxations, the points of both curves, and the searches for lower electronic states (188 atoms): 274 s on one H100.", "HISS relaxation of the perfect supercell, and band edges in the primitive cell, in our DFT code (190 atoms): 28 s on one H200.", "r²SCAN in our DFT code: both charges' relaxations, the points of both curves, and the searches for lower electronic states (188 atoms): 946 s on 32 vCPUs (AMD EPYC 9755).", "r²SCAN relaxation of the perfect supercell, and band edges in the primitive cell, in our DFT code (190 atoms): 12 s on 32 vCPUs (AMD EPYC)."]}